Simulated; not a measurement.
{"formula": "BaTiO3", "space_group": "P4mm", "property": "spontaneous polarisation and its reversal", "method": {"name": "r²SCAN, by the Berry phase along a path from a relaxed non-polar structure, at 0 K", "program": "The DFT code, with our own scripts for that structure, the path, the branch and the barrier", "known_error": "In our tests on 22 ferroelectric phases, the polarisation at 0 K was typically 28% from the one measured at finite temperature and usually too high, by half or more in all five with barriers under 5 meV per atom. At worst it was 6.6 times the measured one in SrBi₂Ta₂O₉ and 3.5 times in Sn₂P₂S₆, or 1.9 and 2.3 times other published values, which we took up only after seeing those misses. No measurement tests the barrier or the field."}, "notes": ["The polarisation is the change from the reference, a non-polar structure halfway to the reversed crystal, on the one branch that the Berry phase follows over 5 points of a path from there to the crystal, which are interpolated and not relaxed. It is the charge that this route carries, and one that moves other atoms, or turns whole molecules, can give another size or the opposite sign.", "The reference was relaxed with its symmetry held, and is given with its own axes, origin and order of sites.", "The shifts of the crystal's sites run from the reference to the crystal, and are measured from the mean of the O atoms.", "The reference is the top of the path. Another route could be easier.", "The ideal field comes from the path's steepest slope of the energy against the polarisation, with the whole crystal turning over at once. Real crystals switch at far lower fields, by moving the walls between domains, if they don't break down first.", "The remaining notes are on the crystal's structure and ground state.", "The gap in r²SCAN is typically 20 to 30% too narrow, by our tests."], "values": {"spontaneous_polarisation_μC_per_cm2": 40.0, "switching_barrier_upper_bound_meV_per_atom": 6.7, "polar_well_depth_upper_bound_meV_per_atom": 6.7, "ideal_switching_field_upper_bound_MV_per_cm": 3.2, "its_components_along_the_axes_μC_per_cm2": {"c": -40.0}, "quanta_between_branches_μC_per_cm2": {"c": 102}, "shifts_along_the_polarisation_Å": {"Ba": 0.11, "Ti": 0.19, "O1": -0.05, "O2": 0.02}, "reference_band_gap_eV": 2.17, "reference_energy_above_the_crystal_meV_per_atom": 6.7, "reference_structure": {"space_group": "Pm-3m", "cell": {"a": 3.994}, "sites": [["Ba", "1a", 0, 0, 0], ["Ti", "1b", 0.5, 0.5, 0.5], ["O", "3c", 0, 0.5, 0.5]]}}, "measured": ["The measured spontaneous polarisation is 26 μC/cm², along c, at room temperature, on a single crystal (quoted by Li et al., Journal of Applied Physics, 2005).", "Measured: spontaneous polarisation 26 μC/cm².", "Measured: spontaneous polarisation 26 μC/cm² (298 K, bulk)."], "structure": {"cell": {"a": 3.972, "c": 4.113}, "sites": [["Ba", "1a", 0, 0, 0], ["Ti", "1b", 0.5, 0.5, 0.4819], ["O", "1b", 0.5, 0.5, 0.0391], ["O", "2c", 0.5, 0, 0.5221]], "relaxed_in": "r²SCAN", "starting_structure": "a measured one from the Crystallography Open Database"}, "ground_state": {"method": "r²SCAN", "program": "dft", "energy_above_hull_meV_per_atom": 0, "magnetic_order": "none"}, "notes_on_the_results": {"notes": ["The path has a gap at every point that was calculated."]}, "run_times": {"this_property": ["r²SCAN relaxation (5 atoms, 128 k-points, 8 steps): 39 s on 4 vCPUs (Intel Xeon).", "r²SCAN single point (5 atoms, 686 k-points): 2 s on 4 vCPUs (Intel Xeon).", "r²SCAN single point with band energies, 2 runs (5 atoms, 128 k-points): 2 s (bands at 44 k-points) and 2 s (bands at 4 k-points) on 4 vCPUs (Intel Xeon).", "r²SCAN single point with Berry-phase polarisation, 5 runs (5 atoms, 9×9×9 k-mesh): 6 to 12 s each on 4 vCPUs (Intel Xeon), summing to 45 s.", "Together these used 6.0 vCPU-minutes."]}}